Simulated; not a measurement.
{"formula": "Rh8Zn", "space_group": "I4/mmm", "property": "magnetic ordering temperature, exchange couplings and magnons", "method": {"name": "r²SCAN linear response, with a classical Monte Carlo", "program": "The DFT code and UppASD 6.0.2"}, "notes": ["The spins are turned slightly, with all the electrons free to relax, and the energy is mapped on E = −Σ J e·e over pairs of unit vectors, so a positive J favours parallel spins.", "The Curie–Weiss temperature is much rougher than an ordering temperature, and can have the wrong sign where couplings compete.", "A coupling's neighbours are the number of such pairs that an atom of its first site has, on average.", "An element's sites are numbered as they come in the structure."], "caution": "Some of these results are doubtful; see the notes after them.", "values": {"curie_temperature_K": 195, "mean_field_temperature_K": 269, "curie_weiss_temperature_K": 266, "model_keeps_the_order": true, "magnon_bandwidth_meV": 522, "spin_wave_stiffness_meV_Å2": 430, "exchange_stiffness_pJ_per_m": 5.1, "mean_spins_with_what_they_induce_μB": {"Rh1": 0.52, "Rh2": 0.39}, "chief_couplings": [{"pair": "Rh1–Rh1", "distance_Å": 2.68, "neighbours": 2, "J_meV": 17.9}, {"pair": "Rh1–Rh1", "distance_Å": 2.71, "neighbours": 2, "J_meV": 8.8}, {"pair": "Rh1–Rh1", "distance_Å": 3.8, "neighbours": 2, "J_meV": -3.6}, {"pair": "Rh1–Rh1", "distance_Å": 5.37, "neighbours": 2, "J_meV": -2.3}, {"pair": "Rh2–Rh2", "distance_Å": 2.68, "neighbours": 1, "J_meV": 10.8}, {"pair": "Rh2–Rh2", "distance_Å": 2.68, "neighbours": 4, "J_meV": 3.0}, {"pair": "Rh1–Rh2", "distance_Å": 2.69, "neighbours": 4, "J_meV": 5.7}, {"pair": "Rh1–Rh2", "distance_Å": 2.69, "neighbours": 2, "J_meV": 3.3}, {"pair": "Rh1–Rh2", "distance_Å": 3.8, "neighbours": 2, "J_meV": -0.48}, {"pair": "Rh1–Rh2", "distance_Å": 4.65, "neighbours": 4, "J_meV": 1.2}, {"pair": "Rh1–Rh2", "distance_Å": 4.65, "neighbours": 4, "J_meV": 0.8}, {"pair": "Rh1–Rh2", "distance_Å": 5.38, "neighbours": 2, "J_meV": -1.8}, {"pair": "Rh1–Rh2", "distance_Å": 5.38, "neighbours": 4, "J_meV": -1.2}]}, "structure": {"cell": {"a": 8.076, "c": 3.802}, "sites": [["Rh", "8h", 0.3324, 0.3324, 0], ["Rh", "8i", 0.334, 0, 0], ["Zn", "2a", 0, 0, 0]], "relaxed_in": "r²SCAN", "starting_structure": "a calculated one from the Open Quantum Materials Database"}, "ground_state": {"method": "r²SCAN", "program": "dft", "energy_above_hull_meV_per_atom": 58, "magnetic_order": "ferromagnetic"}, "notes_on_the_results": {"notes": ["In this calculation it is a metal.", "All of one atom's couplings add up to: Rh1 +81.5, Rh2 +49.3 meV. The model fades them out between 12 and 24 Å, and each sum is of the faded ones, though the chief couplings are given whole.", "In the model this order is stable against every small turn, so no spiral, canting or other order lies lower.", "Moments this small change their size as they turn, which the model leaves out, so the temperatures may be wrong by a factor of two or more. Couplings that oppose this order cancel 38% of those that favour it. The Monte Carlo's figure is sensitive to errors in that share.", "The magnons are from linear spin-wave theory without anisotropy. Their stiffness is the geometric mean of three principal values that run from 330 to 490 meV Å². The higher magnons would be broadened by the electrons' spin flips. The model holds these small moments at a fixed size, so its magnons may be far off.", "The response is on a k-mesh of 648 points, with a smearing of 0.1 eV.", "A metal's distant couplings converge slowly. In our test on 142 metals of up to 16 atoms, by the force theorem, a k-mesh 1.5 times as fine, with the couplings faded out by 36 Å, changed the mean-field temperature by a median 1%. It changed those stiffnesses and magnon speeds that we would give as values by a median 3%, and one in ten by over 14%, and it reversed the order's stability against small turns in 9 of the metals.", "The remaining notes are on the crystal's structure and ground state.", "DFT often gives a metal weak moments that the real one lacks, so this one's may not be real.", "The ground state leaves out spin–orbit coupling, which is strong on Rh, and can change or remove the moments, and with them the order and any gap."]}, "run_times": {"this_property": ["r²SCAN single point (9 atoms, 160 k-points, spin-polarised, light settings): 13 s on 4 vCPUs (Intel Xeon).", "r²SCAN single point with exchange couplings (9 atoms, 648 k-points, spin-polarised): 6.0 min on 8 vCPUs (Intel Xeon).", "UppASD, classical Heisenberg Monte Carlo temperature scan with the model's ground state and spin waves (8 spins and 14,880 couplings per cell, supercells of some thousands of spins): 11 min on 4 vCPUs (Intel Xeon).", "Together these used 95 vCPU-minutes."]}}